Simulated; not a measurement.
{"formula": "CaLa5Ir4", "space_group": "C2/m", "property": "plasma frequency and Fermi velocity", "method": {"name": "r²SCAN", "program": "The DFT code and BoltzTraP2 26.3.1", "known_error": "In our tests on 28 metals, its plasma frequencies missed the measured ones by 13% in the median and were mostly too high, most of all in the magnets Fe and FeSn, at 1.7 and 2.6 times the measured."}, "notes": ["BoltzTraP2 interpolated the bands from 4700 irreducible k-points. The sums over the Fermi surface are at 300 K, without spin–orbit coupling. The plasma frequency is Drude's, unscreened. All electrons are taken to have one mean free path λ, which isn't calculated. Correlations that make electrons heavier are left out."], "values": {"plasma_frequency_eV": 2.66, "rms_fermi_velocity_1e5_m_per_s": 4.01, "resistivity_times_mean_free_path_1e-16_ohm_m2": 29.3, "lowest_plasma_frequency_eV": 2.27, "highest_plasma_frequency_eV": 3.15, "resistivity_times_mean_free_path_along_best_axis_1e-16_ohm_m2": 21.1, "resistivity_times_mean_free_path_along_worst_axis_1e-16_ohm_m2": 41.1}, "structure": {"cell": {"a": 14.818, "b": 5.084, "c": 7.133, "beta": 95.66}, "sites": [["Ca", "2a", 0, 0, 0], ["La", "2c", 0, 0, 0.5], ["La", "4i", 0.3321, 0, 0.467], ["La", "4i", 0.3408, 0, 0.9711], ["Ir", "4i", 0.1709, 0, 0.7537], ["Ir", "4i", 0.4871, 0, 0.7314]], "relaxed_in": "r²SCAN", "starting_structure": "a calculated one from the Alexandria database"}, "ground_state": {"method": "r²SCAN", "program": "dft", "energy_above_hull_meV_per_atom": 36, "magnetic_order": "none"}, "notes_on_the_results": {"notes": ["The plasma frequency is 3.15 eV along b, 2.49 at 11° from the normal to the ab plane and 2.27 at 11° from a, with a root mean square of 2.66. On their own k-mesh, these sums have 0.45 states per eV and atom at the Fermi level.", "The resistivity times λ is 21.1 × 10⁻¹⁶ Ω m² along b, 32.5 at 6° from the normal to the ab plane and 41.1 at 6° from a, with a harmonic mean of 29.3."]}, "run_times": {"this_property": ["r²SCAN single point with band energies, 13 runs (10 atoms, 160 k-points): from 15 s (bands at 82 k-points) to 46 s (bands at 1,175 k-points) on 16 vCPUs (AMD EPYC), summing to 7.0 min.", "BoltzTraP2, band interpolation and Boltzmann transport, 4 runs (10 atoms, 5 bands): from 2 s (248 irreducible k-points) to 9 s (1,652 irreducible k-points) on 4 vCPUs (AMD EPYC), summing to 17 s.", "BoltzTraP2, band interpolation and Boltzmann transport (10 atoms, 5 bands, 4,700 irreducible k-points): 59 s on 32 vCPUs (AMD EPYC).", "Together these used 2.4 vCPU-hours."]}}